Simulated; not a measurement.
{"formula": "Y2AuGa3", "space_group": "P3m1", "property": "orbital make-up of the electronic states", "method": {"name": "r²SCAN, with Löwdin's projections of the states", "program": "our DFT code", "known_error": "In our tests on 61 crystals, our DFT code and VASP agreed within 0.05 eV on a centre and 1 point on a share nine times in ten, but another choice of orbitals often changes a share by 10 to 60% of itself, and typically moves a centre by 0.1 eV, or by 0.3 for an early metal's d and 0.7 for a metal's p."}, "notes": ["Our DFT code projects the states on free atoms' orbitals, made orthogonal by Löwdin's method, and our own script averages over energy, so counts and shares are approximate.", "A shell's centre is the mean energy of the middle 80% of its filled states, over all its element's atoms, and its marks are the means around their 10% and 90% points. Its count includes its share of the bonds, so a formally empty shell has one too.", "Energies are from the Fermi level, and states are counted down to −12 eV, or −17 for Y 4d, Ga 4s and Ga 4p. A shell may have gaps between its marks, so its centre is a mean and needn't be a level. Weight in a distant band can pull a mark far out, and the centre too.", "Densities of states are of both spins, and are converged to about 5%, except beside narrow peaks and in dips. Those at the Fermi level are averaged over about 0.1 eV, so beside a steep edge they take in its tail.", "The rest of the states lies in shells that aren't named, such as most elements' outer s, or in no orbital, as between the atoms. Most metals' empty p shells aren't projected on, so their neighbours' counts and shares take in part of that weight.", "The d shell of Y is wide enough to take in part of the neighbours' states, so its weight in the filled states and at the Fermi level can be too high.", "These states are calculated without spin–orbit coupling, which would split Au 5d."], "structure": {"cell": {"a": 4.442, "c": 7.285}, "sites": [["Y", "1a", 0, 0, 0], ["Y", "1a", 0, 0, 0.4779], ["Au", "1b", "1/3", "2/3", 0.2042], ["Ga", "1b", "1/3", "2/3", 0.7827], ["Ga", "1c", "2/3", "1/3", 0.2685], ["Ga", "1c", "2/3", "1/3", 0.6891]], "relaxed_in": "r²SCAN", "starting_structure": "a calculated one, made by putting other elements into a structure from the Materials Project or the Crystallography Open Database and relaxing it with the learned potential PET-OMat"}, "values": {"filled_shells": {"Y 4d": {"electrons_per_atom": 2.1, "centre_eV": -2.7, "lower_mark_eV": -7.0, "upper_mark_eV": -0.6}, "Au 5d": {"electrons_per_atom": 9.5, "centre_eV": -5.32, "lower_mark_eV": -6.1, "upper_mark_eV": -4.2}, "Ga 4s": {"electrons_per_atom": 1.1, "centre_eV": -6.97, "lower_mark_eV": -9.1, "upper_mark_eV": -3.1}, "Ga 4p": {"electrons_per_atom": 2.3, "centre_eV": -2.96, "lower_mark_eV": -6.9, "upper_mark_eV": -0.9}}, "states_at_the_fermi_level_per_eV_per_atom": 0.2, "mean_states_per_eV_per_atom_in_ranges_from_the_fermi_level": {"−1.5 to 0 eV": 0.43, "−0.3 to 0 eV": 0.17, "0 to 0.3 eV": 0.25, "0 to 1.5 eV": 0.46}, "shares_at_the_fermi_level_percent": {"Y 4d": 56, "Ga 4p": 29, "Ga 4s": 5, "Au 5d": 4, "the rest": 7}, "states_at_the_fermi_level_per_eV_per_atom_of_its_element": {"Y 4d": 0.34, "Au 5d": 0.048, "Ga 4s": 0.019, "Ga 4p": 0.12}}, "ground_state": {"method": "r²SCAN", "program": "our DFT code", "energy_above_hull_meV_per_atom": 29, "magnetic_order": "none"}, "notes_on_the_results": {"notes": ["Within 1.5 eV of the Fermi level the density of states, per eV and atom and averaged over about 0.1 eV, is highest (0.74) at +1.00 eV. It stays above half of that from +0.48 to +1.33 eV. Within 1.5 eV of the Fermi level it is lowest (0.17) at −0.15 eV."]}, "run_times": {"this_property": ["Our DFT code, r²SCAN single point with density of states (6 atoms, 405 k-points, 2,601-point k-mesh for the density of states): 17 s on 16 vCPUs (AMD EPYC)."]}}